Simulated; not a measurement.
{"formula": "Ag2PdO2", "space_group": "Immm", "property": "band gap", "method": {"name": "HSE06, without phonons or spin–orbit coupling, but for the values that name the coupling", "program": "dft", "known_error": "We have no test on such crystals, and in our tests on nine compounds of Pd, Pt or Ir without moments, none an oxide, fluoride or chloride, HSE06 missed the measured gap by 0.3 eV on average, either way."}, "notes": ["Coordinates of k are in the reciprocal axes of the conventional cell."], "structure": {"cell": {"a": 3.01, "b": 4.554, "c": 9.938}, "sites": [["Ag", "4i", 0, 0, 0.3576], ["Pd", "2a", 0, 0, 0], ["O", "4j", 0.5, 0, 0.1392]], "relaxed_in": "r²SCAN", "starting_structure": "a measured one from the Crystallography Open Database"}, "values": {"band_gap_eV": 1.12, "gap_type": "indirect", "valence_top_at": "zone-boundary point k = (0.5, 0.5, 0.5)", "conduction_bottom_at": "Γ", "least_direct_gap_eV": 2.24, "least_direct_gap_at": "Γ", "band_gap_with_spin_orbit_eV": 1.11}, "ground_state": {"method": "r²SCAN", "program": "dft", "energy_above_hull_meV_per_atom": 33, "band_gap_eV": 0.26, "magnetic_order": "none"}, "notes_on_the_results": {"notes": ["The gap with spin–orbit coupling is HSE06's, less the 0.01 eV that the coupling takes from the gap in r²SCAN on this structure."]}, "run_times": {"this_property": ["HSE06 single point with band energies (5 atoms, 243 k-points, bands at 6 k-points): 27 s on 16 vCPUs (AMD EPYC).", "r²SCAN+SOC single point with band energies (5 atoms, 240 k-points, with a search for the band edges): 24 s on 16 vCPUs (AMD EPYC).", "Together these used 14 vCPU-minutes.", "Of these, the runs added for a study of the band edges with spin–orbit coupling used 6.4 vCPU-minutes."]}}